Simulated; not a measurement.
{"formula": "LiYW2O8", "space_group": "P2/c", "property": "Seebeck coefficient against doping and temperature", "of": {"carriers": "electrons"}, "method": {"name": "Boltzmann equation at a constant relaxation time, on HSE06's bands with spin–orbit coupling, as our own script fitted them to its levels and r²SCAN's", "program": "The DFT code and BoltzTraP2 26.3.1", "known_error": "In our only tests with gaps over 1 eV in r²SCAN, on three oxides and TiCoSb, whose gaps reach 2.2 eV, it fell short of all 14 measured coefficients, typically by a third. Our checks add no k-points between the lines that a note describes, so a value can occasionally be off by several times what they show, above all where many bands cross near an edge, as in a supercell."}, "notes": ["Each mass is that of one parabolic band with as many electrons and the same conductivity or Seebeck coefficient.", "The values without an axis are for grains of all orientations side by side. In so low a symmetry the axes are the conductivity's principal ones, which are found anew at each doping and temperature.", "While one sign of carrier conducts, the coefficient depends on how the relaxation time changes with energy, and not on its length. The second set of values has scattering in proportion to the density of states, which in doped crystals missed measurements by more, nearly always falling short, and sometimes had the wrong sign.", "Doping only moves the Fermi level in the static crystal's bands, which is crude at 10²¹ per cm³. Phonon drag and polarons are left out, and whether the crystal can be so doped or so heated isn't calculated.", "The remaining notes are on the crystal's structure and ground state.", "In a wide-gap oxide of Ti, V, Nb, Ta, Mo or W, the gap in r²SCAN is typically 0 to 15% below the measured edge of absorption, by our tests."], "caution": "Some of these results are doubtful; see the notes after them.", "structure": {"cell": {"a": 4.973, "b": 5.891, "c": 10.895, "beta": 113.89}, "sites": [["Li", "2e", 0, 0.2466, 0.25], ["Y", "2f", 0.5, 0.8113, 0.25], ["W", "4g", 0.266, 0.3204, 0.018], ["O", "4g", 0.1489, 0.3923, 0.5954], ["O", "4g", 0.2256, 0.1309, 0.1363], ["O", "4g", 0.2861, 0.1334, 0.893], ["O", "4g", 0.3515, 0.4132, 0.387]], "relaxed_in": "r²SCAN", "starting_structure": "a calculated one from the Materials Project"}, "values": {"net_doping_per_cm3": [1e+18, 1e+19, 1e+20, 1e+21], "seebeck_coefficient_microvolt_per_K": {"300 K": [-703, -505, -309, -135], "600 K": [-779, -581, -383, -188], "900 K": [-809, -610, -412, -213]}, "seebeck_coefficient_with_scattering_by_density_of_states_microvolt_per_K": {"300 K": [-650, -452, -259, -101], "600 K": [-740, -542, -345, -156], "900 K": [-779, -581, -383, -187]}, "seebeck_coefficient_by_axis_microvolt_per_K": {"best conducting": {"300 K": [-704, -506, -310, -133], "600 K": [-772, -574, -375, -178], "900 K": [-796, -597, -398, -198]}, "second": {"300 K": [-709, -511, -316, -144], "600 K": [-796, -598, -400, -206], "900 K": [-826, -628, -430, -231]}, "third": {"300 K": [-683, -485, -288, -111], "600 K": [-752, -554, -356, -164], "900 K": [-793, -595, -397, -202]}}, "conductivity_over_relaxation_time_1e18_per_ohm_m_s": {"300 K": [0.0052, 0.052, 0.51, 4.6], "600 K": [0.0043, 0.043, 0.43, 4.1], "900 K": [0.0036, 0.036, 0.35, 3.4]}, "conductivity_over_relaxation_time_by_axis_1e18_per_ohm_m_s": {"best conducting": {"300 K": [0.0077, 0.077, 0.76, 7.0], "600 K": [0.0063, 0.063, 0.63, 5.9], "900 K": [0.005, 0.05, 0.49, 4.6]}, "second": {"300 K": [0.0056, 0.056, 0.55, 5.3], "600 K": [0.0052, 0.052, 0.52, 5.1], "900 K": [0.0046, 0.046, 0.46, 4.5]}, "third": {"300 K": [0.0022, 0.022, 0.21, 1.6], "600 K": [0.0015, 0.015, 0.14, 1.2], "900 K": [0.0011, 0.011, 0.11, 0.97]}}, "fermi_level_above_the_conduction_band_bottom_eV": {"300 K": [-0.15, -0.09, -0.03, 0.05], "600 K": [-0.35, -0.23, -0.11, 0.02], "900 K": [-0.58, -0.4, -0.22, -0.03]}, "conductivity_mass_in_electron_masses": {"300 K": [5.5, 5.5, 5.5, 6.1], "600 K": [6.5, 6.5, 6.6, 6.9], "900 K": [7.9, 7.9, 7.9, 8.4]}, "seebeck_mass_in_electron_masses": {"300 K": [5.1, 5.1, 5.1, 5.3], "600 K": [4.6, 4.6, 4.6, 4.3], "900 K": [3.8, 3.8, 3.8, 3.6]}, "highest_power_factor_over_relaxation_time_1e10_W_per_m_K2_s": {"300 K": 8.4, "600 K": 14, "900 K": 15}, "doping_at_that_power_factor_per_cm3": {"300 K": 9e+20, "600 K": 1e+21, "900 K": 1e+21}, "seebeck_coefficient_at_that_power_factor_microvolt_per_K": {"300 K": -142, "600 K": -188, "900 K": -213}, "gap_of_these_bands_eV": 5.11}, "ground_state": {"method": "r²SCAN", "program": "dft", "energy_above_hull_meV_per_atom": 0, "magnetic_order": "none"}, "notes_on_the_results": {"notes": ["The electrons are so heavy that they may hop rather than move in bands, which the calculation assumes.", "The bands are r²SCAN's, corrected by a fit to HSE06's own levels at 38 k-points. Near the edges the fit misses a point that is left out of it by about 3 meV, on average.", "The bands have a gap of 5.11 eV.", "Within 0.3 eV of their bottom, the conduction bands have minima at the zone-boundary point k = (0, 0.5, 0) (one valley). Here k is in the reciprocal axes of the conventional cell. Valleys with a barrier of under 15 meV between them count as one. Where two bands cross, the interpolation can make the crossing look like a valley.", "The sums count the calculated bands' states within 1.2 eV of the band edges, with BoltzTraP2's limit on the Fermi function's argument (fd._FD_XMAX) set to 60. For the second set, our script finds the mean squared velocity at each energy in bins of 0.005 meV, on up to eight randomly shifted k-meshes.", "BoltzTraP2 interpolated the bands from 1,443 k-points that symmetry leaves distinct, and misses further points near the edges by about 1 meV. The crystal's lattice planes lie up to 10.0 Å apart, so each k-point near a band edge was put on a line of 16 across the zone, at right angles to those planes. As a check, the sums were repeated with lines of half as many, and with a Fourier series that is smoother from one line to the next, each time with other random shifts. That changes the given tables of Seebeck coefficients and conductivities by 1% or less, with a coefficient's size taken as at least 86 μV/K and at most 500.", "The highest power factor is sought among the dopings of 10¹⁷ to 10²¹ per cm³ that give the coefficient the carriers' own sign, and leave the Fermi level within 0.5 eV of the gap. At 600 and 900 K it is still rising at one of those limits."]}, "run_times": {"this_property": ["r²SCAN+SOC single point with band energies, 6 runs (24 atoms, 36 k-points): from 15 s (bands at 5 k-points) to 41 s (bands at 45 k-points) on 16 vCPUs (AMD EPYC), summing to 2.7 min.", "Gaussian-process model of a hybrid's correction to the bands, 3 runs: 1 to 2 s each on 4 vCPUs (Intel Xeon), summing to 5 s.", "HSE06+SOC single point with band energies, 4 runs (24 atoms, 18 k-points, light settings): from 71 s (bands at 9 k-points) to 1.8 min (bands at 6 k-points) on 32 vCPUs, summing to 6.3 min.", "r²SCAN+SOC single point with band energies, 17 runs (24 atoms, 36 k-points): from 35 s (bands at 77 k-points) to 7.4 min (bands at 78 k-points) on 16 vCPUs (Intel Xeon), summing to 41 min.", "BoltzTraP2, band interpolation and Boltzmann transport, 3 runs (24 atoms, 25 bands): from 43 s (1,443 irreducible k-points) to 54 s (727 irreducible k-points) on 4 vCPUs (AMD EPYC), summing to 2.5 min.", "BoltzTraP2, band interpolation and search for valleys (24 atoms, 25 bands, 127 irreducible k-points): 2 s on 4 vCPUs (AMD EPYC).", "Together these used 15 vCPU-hours."]}}